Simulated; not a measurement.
{"formula": "Sc5Ag4Si6", "space_group": "Immm", "property": "magnetic ground state among collinear orders", "method": {"name": "r²SCAN", "program": "dft", "known_error": "On metals with no moment on V to Ni or in an f shell in our tests, it told rightly whether a magnet has a net moment or is an antiferromagnet in 4 of 7, gave moments to 7 of 18 that have no magnetic order, and made weak magnets' moments several times too large. Its competing phases and elements may have used any of our builds. Put on one zero, their energies agreed within 0.13 meV per atom in nine of ten, but about one magnetic run in fifty ended in another state."}, "notes": ["The moments are spins alone, and a site's is that within a sphere whose radius is about 0.4 of its atom's shortest bond.", "A label such as Sc1 counts that element's sites, in the structure's order."], "caution": "Some of these results are doubtful; see the notes after them.", "values": {"magnetic_order": "ferromagnetic", "kind_of_order_is_decided_in_this_method": false, "net_moment_μB_per_formula_unit": 0.18, "magnetisation_T": 0.008, "site_moments_μB": {"Sc1": 0.06}, "spin_polarisation_at_fermi_level_percent": -7, "list_of_orders": [{"order": "parallel spins", "energy_meV_per_magnetic_atom": 0}, {"order": "no moments", "energy_meV_per_magnetic_atom": 2.1}]}, "structure": {"cell": {"a": 4.041, "b": 9.765, "c": 13.379}, "sites": [["Sc", "2a", 0, 0, 0], ["Sc", "4h", 0, 0.1689, 0.5], ["Sc", "4i", 0, 0, 0.2692], ["Ag", "8l", 0, 0.2711, 0.1701], ["Si", "4j", 0.5, 0, 0.4133], ["Si", "8l", 0, 0.3817, 0.3623]], "relaxed_in": "r²SCAN", "starting_structure": "a calculated one, made by putting other elements into a structure from the Materials Project or the Crystallography Open Database and relaxing it with the learned potential PET-OMat"}, "ground_state": {"method": "r²SCAN", "program": "dft", "energy_above_hull_meV_per_atom": 58}, "notes_on_the_results": {"notes": ["By their coarse meshes of k-points, the list's energies can be several meV off.", "The polarisation is averaged over about 0.1 eV, and is negative since it favours the minority spin.", "The magnetic order is undecided, since the lowest states are too close to rank with confidence. The values are for one of them. DFT often gives a metal weak moments that the real one lacks, so this one's may not be real.", "This is the lowest state found from eight collinear starts. The list's distances and energies, per magnetic atom, are from rougher runs with fewer k-points, on the structure relaxed from parallel spins. With the full k-points, and relaxed only where that promised a gain, the best other state lies 0.8 meV per magnetic atom higher. The atoms that count as magnetic here are 1/5 of the Sc."]}}